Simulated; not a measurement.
{"formula": "Y6In3O2", "space_group": "I4/mmm", "property": "electron–phonon coupling and superconductivity", "method": {"name": "Harmonic phonons and their coupling to the electrons by linear response in r²SCAN, without spin–orbit coupling, and then the isotropic Eliashberg equations, with an assumed μ* of 0.13, the conventional value (arXiv:cond-mat/9604124), which we take at the phonons' root mean square energy", "program": "dft", "known_error": "In our tests on 39 superconductors it gave 0.3 to 5.5 times the measured transition temperature, and typically 1.3 times, on 20 its λ was typically 1.5 times the value inferred from experiment, and a few metals that hardly superconduct, or don't, got transitions of up to 12 K."}, "notes": ["The mesh of phonons stands for a supercell 14 Å wide. The electrons' smearing of 0.4 eV, with which the phonons were calculated, can hide a weak charge-density wave. For the sums over the Fermi surface, the phonons and their coupling were interpolated onto a much denser mesh.", "A transition temperature of zero means that none was found down to 0.1 K."], "caution": "Some of these results are doubtful; see the notes after them.", "values": {"electron_phonon_coupling_lambda": 0.21, "lambda_by_the_element_that_moves": {"Y": 0.12, "In": 0.07, "O": 0.02}, "three_lowest_branches_share_of_lambda_percent": 30, "most_strongly_coupled_share_of_the_zone_that_gives_half_of_lambda_percent": 27, "superconducting_temperature_K": 0.0, "superconducting_temperature_at_other_mu_star_K": {"0.10": 0, "0.16": 0}, "superconducting_temperature_anisotropic_K": 0.0, "sommerfeld_coefficient_with_phonon_enhancement_mJ_per_K2_per_mol_of_formula_units": 13, "states_of_both_spins_at_fermi_level_per_eV_per_atom": 0.41, "plasma_energy_eV": 1.9, "root_mean_square_fermi_speed_1e6_m_per_s": 0.29, "coupling_weighted_logarithmic_mean_phonon_energy_meV": 12, "coupling_weighted_root_mean_square_phonon_energy_meV": 18, "lambda_times_mean_square_phonon_energy_meV2": 73, "phonon_energy_below_which_half_of_lambda_lies_meV": 12, "highest_phonon_energy_meV": 47}, "structure": {"cell": {"a": 4.684, "c": 24.672}, "sites": [["Y", "4e", 0, 0, 0.3045], ["Y", "8g", 0, 0.5, 0.085], ["In", "2a", 0, 0, 0], ["In", "4e", 0, 0, 0.1755], ["O", "4e", 0, 0, 0.3994]], "relaxed_in": "r²SCAN", "starting_structure": "a calculated one from the Alexandria database"}, "ground_state": {"method": "r²SCAN", "program": "dft", "energy_above_hull_meV_per_atom": 88, "magnetic_order": "none"}, "notes_on_the_results": {"notes": ["With an eighth of the points on the mesh for the Fermi surface, λ comes out 1% higher. The full mesh's density of states is within 3% of the converged one. The phonons' own mesh wasn't refined. The phonons were calculated directly at none of the wavevectors that would double the primitive cell, so an instability there could be missed."]}, "run_times": {"this_property": ["r²SCAN single point, 2 runs (11 atoms): 7 s (49 k-points) and 44 s (324 k-points) on 4 vCPUs.", "r²SCAN relaxation (11 atoms, 128 k-points, 2 steps): 10 s on 4 vCPUs (Intel Xeon).", "r²SCAN DFPT electron–phonon coupling with its ground state, Boltzmann resistivity and Eliashberg equations (11 atoms, 72 k-points, 9-point q-mesh, 1,944-point fine k- and q-mesh): 16 min on 60 vCPUs (Intel Xeon).", "Together these used 16 vCPU-hours."]}}